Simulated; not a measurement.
{"formula": "PbCd4O5", "space_group": "I4/m", "property": "band gap", "method": {"name": "HSE06, without phonons or spin–orbit coupling, but for the values that name the coupling", "program": "dft", "known_error": "In our tests on 31 oxides and halides of Zn, Cd, Ga, In, Ge, Sn or Sb, HSE06's gap was nearly always narrower than the measured one, by 0.55 eV on average."}, "notes": ["HSE06's band edges were sought on its k-mesh, at points where the ground state's bands lie at or near their edges, and where its own levels pointed to a narrower gap. So a place that symmetry doesn't fix is usually taken from those bands, and is only rough.", "The change that spin–orbit coupling makes to the gap is from HSE06 made self-consistent with it.", "Coordinates of k are in the reciprocal axes of the conventional cell."], "structure": {"cell": {"a": 7.555, "c": 4.882}, "sites": [["Pb", "2a", 0, 0, 0], ["Cd", "8h", 0.1976, 0.3969, 0], ["O", "2b", 0, 0, 0.5], ["O", "8h", 0.1128, 0.6842, 0]], "relaxed_in": "r²SCAN", "starting_structure": "a calculated one from the Alexandria database"}, "values": {"band_gap_eV": 1.49, "gap_type": "indirect", "valence_top_at": "zone-boundary point k = (0.5, 0.5, 0.5)", "conduction_bottom_at": "near k = (0.17, 0.25, 0)", "least_direct_gap_eV": 2.66, "least_direct_gap_at": "zone-boundary point k = (0.5, 0, 0.5)", "band_gap_with_spin_orbit_eV": 1.46, "least_direct_gap_with_spin_orbit_eV": 2.31}, "ground_state": {"method": "r²SCAN", "program": "dft", "energy_above_hull_meV_per_atom": 76, "band_gap_eV": 0.92, "band_gap_with_spin_orbit_eV": 0.91, "magnetic_order": "none"}, "run_times": {"this_property": ["HSE06 single point with band energies, 2 runs (10 atoms): 24 s (45 k-points, bands at 3 k-points) and 42 s (6×6×6 k-mesh, bands at 2 k-points) on 16 vCPUs (Intel Xeon).", "HSE06+SOC single point with band energies (10 atoms, 45 k-points, bands at 3 k-points): 1.7 min on 16 vCPUs (Intel Xeon).", "Together these used 45 vCPU-minutes."]}}